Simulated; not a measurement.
{"formula": "BaTl2", "space_group": "P6_3/mmc", "property": "phonon-limited electrical resistivity", "method": {"name": "Harmonic phonons and their coupling to the electrons by linear response in r²SCAN, without spin–orbit coupling, and then the Boltzmann equation, whose result our own script scales to the converged plasma energy", "program": "dft", "known_error": "In our tests it gave 0.35 to 1.6 times the measured resistivities of 37 compounds, and typically 0.85 times."}, "notes": ["The mesh of phonons stands for a supercell 16 Å wide. The electrons' smearing of 0.4 eV, with which the phonons were calculated, can hide a weak charge-density wave. For the sums over the Fermi surface, the phonons and their coupling were interpolated onto a much denser mesh.", "The resistivity that is given without an axis is the inverse of the conductivity's mean over directions, the mean free path is a mean too, and the plasma energy a root mean square.", "Spin–orbit coupling is left out, which may matter with Tl.", "In our tests on 20 superconductors, λ in r²SCAN was typically 1.5 times the value inferred from experiment."], "caution": "Some of these results are doubtful; see the notes after them.", "structure": {"cell": {"a": 5.288, "c": 8.579}, "sites": [["Ba", "2b", 0, 0, 0.25], ["Tl", "4f", "1/3", "2/3", 0.0463]], "relaxed_in": "r²SCAN", "starting_structure": "a calculated one from the Materials Project"}, "values": {"resistivity_300K_microohm_cm": 39, "resistivity_by_axis_300K_microohm_cm": {"a": 31, "c": 80}, "resistivity_rise_300K_percent_per_K": 0.34, "resistivity_77K_microohm_cm": 9.0, "resistivity_of_8nm_wire_along_best_of_three_axes_300K_microohm_cm": 120, "current_weighted_mean_free_path_300K_nm": 30, "drude_lifetime_300K_fs": 41, "electronic_thermal_conductivity_by_wiedemann_franz_300K_W_per_m_K": 19, "plasma_energy_eV": 1.8, "plasma_energy_by_axis_eV": {"a": 1.9, "c": 1.3}, "root_mean_square_fermi_speed_1e6_m_per_s": 0.64, "states_of_both_spins_at_fermi_level_per_eV_per_atom": 0.1, "electron_phonon_coupling_lambda": 0.1, "transport_electron_phonon_coupling": 0.1, "phonon_energy_below_which_half_of_the_transport_coupling_lies_meV": 8.0, "phonon_energy_below_which_half_of_the_resistivity_at_77K_lies_meV": 7.8}, "ground_state": {"method": "r²SCAN", "program": "dft", "energy_above_hull_meV_per_atom": 0, "magnetic_order": "none"}, "notes_on_the_results": {"notes": ["The density of states is averaged over much less than 0.1 eV, and a mean over that range differs from it.", "In μΩ cm, the resistivity is 1207 times the transport coupling, λ_tr, over the square of the plasma energy in eV, times 0.99 for how fully 300 K excites the phonons, and times 1.03 for the rest: the current favours the states that scatter least, and the bands change within kT of the Fermi level. The rise with temperature and the value at 77 K are by Ziman's formula, which at 77 K lay 10 to 80% above the full Boltzmann equation in our tests.", "The wire is a square one along a, the best of three directions at right angles, whose walls scatter every electron diffusely. Wires in other directions may differ: in our two tests on cubic metals, they gave up to 7% more in NiAl, and about twice as much in ReO₃.", "The mean free path isn't scaled to the converged plasma energy, and its convergence with the mesh for the Fermi surface wasn't checked. With an eighth of the points on the mesh for the Fermi surface, the resistivity comes out within 1%, and the wire's differs by under 1%. The density of states on the mesh for the Fermi surface is 4% above the converged one, so λ is probably about as much too high. The figure that is given for the states at the Fermi level is the converged one, and not the mesh's. The phonons' own mesh wasn't refined. At q = (0.5, 0, 0) and q = (0.5, 0, 0.5) in the reciprocal axes of the cell that is given, where a distortion would double the primitive cell, the phonons are merely interpolated, so an instability there could be missed.", "The remaining notes are on the crystal's structure and ground state.", "Spin–orbit coupling takes the ground state's density of states at the Fermi level from 0.12 to 0.09 per eV per atom."]}, "run_times": {"this_property": ["r²SCAN single point, 2 runs (6 atoms): 5 s (75 k-points) and 19 s (600 k-points) on 4 vCPUs (Intel Xeon).", "r²SCAN relaxation (6 atoms, 245 k-points, 3 steps): 19 s on 4 vCPUs (Intel Xeon).", "r²SCAN DFPT electron–phonon coupling with its ground state, Boltzmann resistivity and Eliashberg equations (6 atoms, 144 k-points, 18-point q-mesh, 3,888-point fine k- and q-mesh): 28 min on 16 vCPUs (Intel Xeon).", "Together these used 7.4 vCPU-hours."]}}